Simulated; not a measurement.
{"formula": "Y4MgPd5", "space_group": "P4/mmm", "property": "plasma frequency and Fermi velocity", "method": {"name": "r²SCAN", "program": "The DFT code and BoltzTraP2 26.3.1", "known_error": "In our tests on 28 metals, its plasma frequencies missed the measured ones by 13% in the median and were mostly too high, most of all in the magnets Fe and FeSn, at 1.7 and 2.6 times the measured."}, "notes": ["BoltzTraP2 interpolated the bands from 675 irreducible k-points. The sums over the Fermi surface are at 300 K, without spin–orbit coupling. The plasma frequency is Drude's, unscreened. All electrons are taken to have one mean free path λ, which isn't calculated. Correlations that make electrons heavier are left out."], "values": {"plasma_frequency_eV": 5.2, "rms_fermi_velocity_1e5_m_per_s": 6.91, "resistivity_times_mean_free_path_1e-16_ohm_m2": 13.0, "lowest_plasma_frequency_eV": 4.63, "highest_plasma_frequency_eV": 5.46, "resistivity_times_mean_free_path_along_best_axis_1e-16_ohm_m2": 12.0, "resistivity_times_mean_free_path_along_worst_axis_1e-16_ohm_m2": 15.5}, "structure": {"cell": {"a": 3.46, "c": 16.994}, "sites": [["Y", "2g", 0, 0, 0.1883], ["Y", "2g", 0, 0, 0.3956], ["Mg", "1a", 0, 0, 0], ["Pd", "1d", 0.5, 0.5, 0.5], ["Pd", "2h", 0.5, 0.5, 0.0857], ["Pd", "2h", 0.5, 0.5, 0.2911]], "relaxed_in": "r²SCAN", "starting_structure": "a calculated one from the Alexandria database"}, "ground_state": {"method": "r²SCAN", "program": "dft", "energy_above_hull_meV_per_atom": 36, "magnetic_order": "none"}, "notes_on_the_results": {"notes": ["The plasma frequency is 5.46 eV in the ab plane and 4.63 along c, with a root mean square of 5.20. On their own k-mesh, these sums have 0.44 states per eV and atom at the Fermi level.", "The resistivity times λ is 12.0 × 10⁻¹⁶ Ω m² in the ab plane and 15.5 along c, with a harmonic mean of 13.0."]}, "run_times": {"this_property": ["r²SCAN single point with band energies (10 atoms, 256 k-points, bands at 56 k-points): 17 s on 4 vCPUs (AMD EPYC).", "r²SCAN single point with band energies, 6 runs (10 atoms, 256 k-points): from 6 s (bands at 126 k-points) to 21 s (bands at 675 k-points) on 16 vCPUs (AMD EPYC), summing to 79 s.", "BoltzTraP2, band interpolation and Boltzmann transport, 4 runs (10 atoms, 7 bands): from 7 s (275 irreducible k-points) to 11 s (675 irreducible k-points) on 4 vCPUs (AMD EPYC), summing to 34 s.", "Together these used 24 vCPU-minutes."]}}